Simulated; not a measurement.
{"formula": "Ca2NiCoSi4O12", "space_group": "C2", "property": "refractive index and optical absorption", "method": {"name": "r²SCAN+U by independent particles, moved to HSE06's gap, without excitons, local fields, phonons or spin–orbit coupling", "program": "dft", "known_error": "We have no test on magnets, and in our tests on 54 other crystals with direct gaps over 1.2 eV, it missed the refractive index measured below the gap by 3% on average."}, "notes": ["In a magnet one shift for all transitions is crude, and those within an ion's own shell, which colour many such crystals, are missing. Its magnetic order, with its orbitals, has less symmetry than the given structure, and so adds to any difference between polarisations. Domains, or warmth, would average that part out.", "The onsets share the error of HSE06's gap. In our tests on 44 magnetic insulators of 3d metals, HSE06 missed the measured gap, mostly an edge of absorption, by 0.7 eV on average, and was usually too wide.", "The remaining notes are on the crystal's structure and ground state.", "In our tests on oxides, the gap in r²SCAN with a U missed measured ones by 0.5 eV on average, and was about as often too wide as too narrow.", "r²SCAN+U can choose the wrong magnetic order, or give one to a crystal that really has none."], "values": {"refractive_index_at_long_wavelengths": 1.72, "electronic_permittivity": 2.97, "refractive_index_at_589_nm": 1.74, "refractive_index_at_589_nm_by_polarisation": {"at 33° from c": 1.72, "along b": 1.74, "at 49° from a": 1.76}, "birefringence_at_long_wavelengths": 0.034, "birefringence_at_589_nm": 0.035, "abbe_number": 63, "onset_of_direct_absorption_at_1_per_μm_eV": 5.24, "onset_above_band_gap_eV": 0.38, "onset_of_direct_absorption_at_10_per_μm_eV": 6.98, "direct_absorption_at_589_nm_per_μm": 0, "efficiency_of_an_ideal_solar_cell_0.5_μm_thick_by_direct_absorption_percent": 0.0}, "structure": {"cell": {"a": 9.801, "b": 8.915, "c": 5.249, "beta": 105.81}, "sites": [["Ca", "2a", 0, 0, 0], ["Ca", "2b", 0, 0.4039, 0.5], ["Ni", "2a", 0, 0.6106, 0], ["Co", "2b", 0, 0.7936, 0.5], ["Si", "4c", 0.2131, 0.1092, 0.521], ["Si", "4c", 0.2124, 0.295, 0.0194], ["O", "4c", 0.1167, 0.6134, 0.3915], ["O", "4c", 0.1174, 0.7893, 0.8982], ["O", "4c", 0.1386, 0.4524, 0.9284], ["O", "4c", 0.1398, 0.952, 0.4283], ["O", "4c", 0.1482, 0.1832, 0.755], ["O", "4c", 0.1498, 0.2208, 0.2561]], "relaxed_in": "r²SCAN+U (U = 2.4 eV on Ni and 2.3 eV on Co)", "starting_structure": "a calculated one from the Materials Project"}, "ground_state": {"method": "r²SCAN+U", "program": "dft", "energy_above_hull_meV_per_atom": 0, "magnetic_order": "antiferromagnetic"}, "notes_on_the_results": {"notes": ["Every transition is moved up by 1.07 eV, which makes the least direct gap 4.89 eV, as in HSE06. That is also its band gap, to within 0.02 eV.", "The transition across r²SCAN+U's least direct gap is forbidden or nearly so: its Kane energy 2|p|²/m is under 0.01 eV. No transition at that point up to 3.0 eV higher has a mean Kane energy of 1 eV.", "Direct absorption that is under 1 per μm, but can still matter in a thick piece, begins at the least direct gap of 4.89 eV.", "Some polarisation reaches 1 per μm at 5.21 eV, and each has done so by 5.28 eV. But they don't all reach it at once until 5.78 eV.", "Up to 12 eV, the mean ε₂, smoothed by 0.1 eV, has a peak of 3.6 at 11.3 eV."]}, "run_times": {"this_property": ["HSE06 single point with band energies (40 atoms, 16 k-points, bands at 4 k-points, spin-polarised): 3.5 min on 16 vCPUs (AMD EPYC).", "r²SCAN+U single point with independent-particle optics (40 atoms, 96 k-points, 48-point k-mesh for the optics, 286 bands, k·p interpolation between the k-points, spin-polarised): 4.4 min on 16 vCPUs (AMD EPYC).", "r²SCAN+U single point with independent-particle optics (40 atoms, 96 k-points, 1 k-point for the optics, 103 empty bands, spin-polarised): 2.0 min on 16 vCPUs (AMD EPYC).", "Together these used 2.6 vCPU-hours."]}}